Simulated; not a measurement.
{"formula": "BaDy2PdO5", "space_group": "P4/mbm", "property": "point defect", "of": {"defect": "Dy on Pd's site"}, "method": {"name": "r²SCAN supercell at one k-point, searched from several starting structures in PBEsol, corrected for its size, and set against HSE06's band edges, with the 4f electrons of Dy held in the core, as many as Dy³⁺ has", "program": "VASP 6.6.1, with our DFT code for the band edges and the permittivity, and pydefect 0.10.1 for the correction", "known_error": "This sort of defect wasn't checked systematically, but donors' levels deeper than 0.1 eV were 0.4 eV from measured ones on average, and anion vacancies' 0.6 eV; any level at which the 4f shell of Dy gains or loses an electron is missing, and so is any charge that needs one; formation energies were 0.5 eV off for Schottky and Frenkel pairs, nearly all in halides, and a like calculation of neutral oxygen vacancies was 0.8 eV off."}, "notes": ["Charges from +1 to −1 were calculated, in a supercell of 72 atoms whose images lie 10.9 Å apart. There, at one mean-value k-point, away from Γ, VASP relaxed eight defect structures with PBEsol, and then, with r²SCAN, the best at each charge that the defect held. A relaxation stops, often at its first step in the second functional, once it is predicted to gain under 4 meV more in the first or 8 meV in the second, and that gain is counted. One that runs out of steps may have up to 50 meV left. The size correction (after Kumagai and Oba) uses a static permittivity of 23.", "Only the nearest neighbours are listed, so longer bonds may be left out.", "The remaining notes are on the crystal's structure and ground state.", "Dy is calculated as trivalent, with its 4f electrons held in the core, so their moment and levels are left out. Its PAW file is pslibrary's, regenerated with an added f projector that was set by agreement with VASP.", "The gap in r²SCAN is usually too narrow, but the 4f levels that are left out, above all Pr's and Tb's, can really lie inside a wide gap, and make the real one narrower still."], "caution": "Some of these results are doubtful; see the notes after them.", "values": {"stable_charges": null, "transition_levels": null, "formation_energy_with_fermi_level_at_valence_band_top_eV": null, "formation_energy_with_fermi_level_in_mid_gap_eV": null}, "structure": {"cell": {"a": 6.512, "c": 5.855}, "sites": [["Ba", "2a", 0, 0, 0], ["Dy", "4h", 0.1731, 0.6731, 0.5], ["Pd", "2d", 0, 0.5, 0], ["O", "2b", 0, 0, 0.5], ["O", "8k", 0.3591, 0.8591, 0.259]], "relaxed_in": "r²SCAN", "starting_structure": "a measured one from the Crystallography Open Database"}, "ground_state": {"method": "r²SCAN", "program": "our DFT code", "energy_above_hull_meV_per_atom": 0, "magnetic_order_without_4f_moments": "none"}, "notes_on_the_results": {"notes": ["The band edges are HSE06's, by our DFT code, 3.9 eV apart. Aligned by the mean electrostatic potential, HSE06's valence-band top lies 0.80 eV below r²SCAN's, and its conduction-band bottom 0.60 eV above r²SCAN's, whose gap is 2.49 eV with the supercell's settings. The 4f electrons of Dy are held in the core, so any band edge, level or trapping that they would bring is left out. Unless it is said below, a deep level stays put while those edges move, so its depth changes by that edge's shift.", "The defect's levels aren't settled, since at a charge of 0 and −1 a run didn't finish or didn't settle.", "The study goes on without counting those runs of the defect, so none of the numbers below is settled. As the Fermi level rises through the gap, the defect's charge goes from +1 to 0. (+1/0) lies 2.85 eV above the valence-band top and 1.04 eV below the conduction-band bottom. A missing state could only deepen the donor level.", "At a charge of +1, it has 6 O at 2.17 to 2.57 Å, where Pd had 4 O at 2.00 Å, and lies 0.7 Å off the site. At a charge of 0, with one unpaired electron and 64% of the atoms' spin on one Pd, it has 6 O at 2.18 to 2.45 Å, where Pd had 4 O at 2.00 Å, and lies 0.7 Å off the site.", "Formation energy, not settled: 3.37 eV with the Fermi level in mid-gap (1.43 eV at the valence-band top and 4.28 eV at the conduction-band bottom), under the conditions of growth that favour the defect most, with chemical potentials, counted from the elements at 0 K, of −7.48 eV for Dy and 0.00 eV for Pd, in equilibrium with elemental Pd, solid Dy₂O₃ from the Materials Project and solid Ba₂PdO₃ from the Materials Project. Under the conditions that favour it least, it costs 0.55 eV more.", "At a charge of 0 the defect can capture a hole from the valence-band top, which frees 2.85 eV. Its luminescence isn't settled, since its levels aren't, so these numbers are only for information. The atoms then move, by 2.0 amu^½ Å in mass-weighted distance, and give 0.98 eV to phonons, so the emission peaks at 1.87 eV. Of that relaxation, 0.19 eV is the correction for the cell's size, mostly for the ions' polarisation beyond it. The motion and its forces are only those within the cell. By the forces that set off that motion, the phonons' mean energy is 62 meV, and so the Huang–Rhys factor is 16. That makes the band 0.58 eV wide at half its height in the cold, and 0.64 eV at 300 K. The two states' parabolas cross 0.89 eV up, which is the classical barrier to capture without light. Any error in HSE06's gap passes into these energies.", "At a charge of 0 and −1 at least one starting structure didn't settle, or rearranged the whole cell, and is left out. At a charge of −1 the extra electrons spread widely from each of the search's usual starting structures that settled in PBEsol, whose conduction band lies too low. A DX centre isn't ruled out."]}, "run_times": {"this_property": ["Our DFT code, r²SCAN single point (18 atoms, 36 k-points): 13 s on 4 vCPUs (Intel Xeon).", "Our DFT code, HSE06 single point with band energies (18 atoms, 36 k-points, bands at 6 k-points): 2.6 min on 16 vCPUs (Intel Xeon).", "Our DFT code, r²SCAN single point with band energies (18 atoms, 5×5×5 k-mesh, bands at 4 k-points): 21 s on 4 vCPUs (Intel Xeon).", "Our DFT code, r²SCAN DFPT Γ-point phonons, permittivity and Born charges with their ground state (18 atoms, 54 k-points, 96-point k-mesh for the field's response in a reduced basis): 4.4 min on 16 vCPUs (AMD EPYC).", "pydefect, finite-size charge corrections, 8 runs: 2 to 3 s each on 4 vCPUs (AMD EPYC), summing to 19 s.", "Its runs, timed or not, include those on the perfect crystal, and any on an element, but not those behind its hull of competing phases."]}}